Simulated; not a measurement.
{"formula": "CsInSnBr4", "space_group": "I4mm", "property": "spin–orbit splittings at the band edges", "method": {"name": "r²SCAN with spin–orbit coupling", "program": "dft", "known_error": "In our tests on 11 semiconductors with no atom heavier than tellurium, r²SCAN's split-off energies were typically 5% under the measured ones (in Carrier and Wei, arXiv:cond-mat/0403409), while its gaps are usually too narrow, and its spin splittings have had only one test against measurement (Sakano et al., arXiv:1205.3005)."}, "notes": ["The bands, and so the gap, were made self-consistent with spin–orbit coupling, with no atom moved.", "Coordinates of k are in the reciprocal axes of the conventional cell.", "The remaining notes are on the crystal's structure and ground state.", "The gap of a halide in r²SCAN+rVV10 is typically 25 to 35% too narrow, by our tests.", "With spin–orbit coupling a gap in r²SCAN+rVV10 is usually too narrow, so it needn't be nearer the real one than the gap without."], "structure": {"cell": {"a": 5.73, "c": 17.138}, "sites": [["Cs", "2a", 0, 0, 0], ["In", "2a", 0, 0, 0.2802], ["Sn", "2a", 0, 0, 0.6387], ["Br", "2a", 0, 0, 0.4484], ["Br", "2a", 0, 0, 0.7987], ["Br", "4b", 0, 0.5, 0.1392]], "relaxed_in": "r²SCAN+rVV10", "starting_structure": "a calculated one from the Alexandria database"}, "values": {"r²SCAN_gap_without_the_coupling_eV": 1.38, "r²SCAN_gap_with_the_coupling_eV": 1.19, "valence_top_at": "near k = (0.5, 0.49, 0.49)", "conduction_bottom_at": "near k = (0.5, 0.49, 0.49)", "valence_spin_splitting_meV": 11, "conduction_spin_splitting_meV": 17, "conduction_spin_splitting_coefficient_α_eV_Å": 0.69}, "ground_state": {"method": "r²SCAN+rVV10", "program": "dft", "energy_above_hull_meV_per_atom": 113, "magnetic_order": "none"}, "notes_on_the_results": {"notes": ["Without the coupling, neither edge is a threefold level that lies clear of the other bands, so no split-off energy is given.", "Spins at the valence edge: the band's two branches lie 11 meV apart. The edge lies 0.180 Å⁻¹ from the zone-boundary point k = (0.5, 0.5, 0), where time reversal makes them meet, and 8.9 meV higher than the band there. Near that point they part by 2αk, with α of 0.55 eV Å along [1 1 0], 0.44 along [1 −1 0], and next to nothing at right angles to both. But the edge lies in a direction in which they part far less, so it has been moved by something else, and no linear coefficient describes it.", "Spins at the conduction edge: the band's two branches lie 17 meV apart. The edge lies 0.013 Å⁻¹ from the zone-boundary point k = (0.5, 0.5, 0), where time reversal makes them meet, and 3.3 meV lower than the band there. Near that point they part by 2αk, with a linear coefficient α of 0.69 eV Å along [1 1 0], 0.60 along [1 −1 0], and next to nothing at right angles to both. The spins turn the opposite way to k as k goes round the point, in Dresselhaus's pattern. Their component along any one axis makes up at most 69% of their squared length, with each direction of k weighted by its splitting squared. The points that are equivalent to it, or nearly, have other axes, and over them all the share is 50%. Rashba's pattern makes up 4% of the spins' squared length, with the same weights."]}, "run_times": {"this_property": ["r²SCAN single point, 2 runs (7 atoms): 7 s (32 k-points) and 11 s (147 k-points) on 4 vCPUs (Intel Xeon).", "r²SCAN single point with band energies, 2 runs (7 atoms, 32 k-points): 9 s (bands at 18 k-points) and 19 s (bands at 40 k-points) on 4 vCPUs (Intel Xeon).", "r²SCAN+SOC single point with band energies (7 atoms, 32 k-points, with a search for the band edges over many further k-points): 22 s on 16 vCPUs (Intel Xeon).", "Together these used 8.9 vCPU-minutes."]}}